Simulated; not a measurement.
{"material": "C2/m CuAl(001) on Fm-3m Pt(100)", "family": "joints between two conductors", "design": {"substrate": "Pt", "film": "CuAl", "fit": 1}, "method": "One abrupt interface between two stoichiometric slabs in vacuum, at 0 K, with the film strained to the substrate. Indices are on the axes of each space group's standard setting. Each crystal was relaxed beforehand in r²SCAN+rVV10 in VASP. The learned potential PET-MAD ranked its faces and endings, and with D3 chose the arrangement, and but for magnetic metals and some other magnets set the film's thinning and inner displacements and each slab's far face, which DFT holds as they are. r²SCAN+rVV10 in our DFT code (PAW, 480 eV, dipole correction) relaxed up to 6 Å on each side of the interface, and the same atoms of each slab alone, for up to three pairs of endings. The values are those of the pair with the highest work of separation less the cost of its two cuts, which is the potential's less what the bare slabs gain in DFT.", "check_against_measurements": {"summary": "The works were compared with published values for 30 pairs. The 6 pairs of solid elements, whose values rest on estimated surface energies, were 0.27 J/m² off (root mean square), but the 24 of a metal on a carbide, nitride or boride, mostly measured as liquid drops and then raised by 28% (the median by which the solid metals' calculated surface energies exceed their liquids' measured surface tensions), were 1.3 J/m² too high on average, and their differences hardly beat predicting none (1.15 against 1.26 J/m²). The work functions of 41 faces, nearly all of elements, were 0.31 eV off, and 0.11 eV too low on average. Works between other compounds, and the distance, are unchecked. About a fifth of the library was added after this comparison: most of its magnets, ordered alloys and semimetals, every crystal of over 24 atoms, and those with Pr, Nd or a noble gas.", "properties": {"work of separation": {"bar": "missed, with an error in a change of 1.18 J/m², against a bar of 0.45 and 1.44 for predicting no change", "least_change_taken_as_resolved": "1.45 J/m²"}, "contact potential": {"bar": "missed, with an error in a change of 0.41 eV, against a bar of 0.30 and 0.82 for predicting no change", "least_change_taken_as_resolved": "0.45 eV"}}}, "warnings": ["Nothing tests how far the two crystals would react in time, or whether this interface could be grown. Other faces, endings or oxygen contents can give very different values."], "substrate": {"formula": "Pt", "space_group": "Fm-3m", "lattice_lengths_A": [3.935, 3.935, 3.935], "face": "(100)", "cells_in_the_ending": 1, "outer_planes_before_relaxing": "Pt, Pt at 2.0 Å", "bare_work_function_eV": 5.82}, "film": {"formula": "CuAl", "space_group": "C2/m", "lattice_lengths_A": [11.932, 4.062, 6.834], "face": "(001)", "cells_in_the_ending": 1, "outer_planes_before_relaxing": "CuAl₂, Cu₂ at 1.3 Å, Al₂ at 2.7 Å", "on_the_relaxed_bare_face": "each element's outermost atom lies at a depth of 0.0 Å for Al and 0.0 Å for Cu", "note": "The lattice lengths are the unstrained crystal's, and the bare levels the strained film's.", "bare_work_function_eV": 3.94}, "fit": "1 cell of CuAl(001) on 3 of Pt(100), with [010] along [001], in 23.2 Å² and 48 atoms; the film is strained by −1.1% and −3.1% in the plane and +1.8% along its normal", "values": {"work_of_separation_J_per_m2": 5.71, "shortest_distance_across_A": 2.45, "contact_potential_eV": -1.88}, "standard_errors": {}, "definitions": {"work_of_separation_J_per_m2": "The energy to part the interface into two relaxed slabs, with the film still strained.", "shortest_distance_across_A": "The shortest distance between an atom of the substrate and one of the film.", "contact_potential_eV": "The film's work function less the substrate's, on the bare faces that join."}, "search": ["the learned potential PET-MAD, with D3's dispersion, relaxed 30 placings of 3 pairs of endings, and has a work of separation of 5.87 J/m² for this one", "CuAl ends, before relaxing and in one cell of its face, in CuAl₂, Cu₂ at 1.3 Å, Al₂ at 2.7 Å"], "other_endings": ["in the same DFT with CuAl ending in Cu₂, Al₂ at 1.4 Å, Al at 1.7 Å, Cu₂ at 3.0 Å, which ranks 1.06 J/m² behind: contact potential −1.34 eV and work of separation 4.64 J/m², with a bare work function of 4.48 eV for CuAl and Cu–Pt nearest across (its joined cell's furthest atom, of Cu, moved 0.19 Å)", "in the same DFT with CuAl ending in Cu₂, CuAl₂ at 1.3 Å, Cu₂ at 2.7 Å, which ranks 1.21 J/m² behind: contact potential −1.00 eV and work of separation 4.60 J/m², with a bare work function of 4.82 eV for CuAl and Cu–Pt nearest across (its joined cell's furthest atom, of Cu, moved 0.19 Å)"], "bonding": "shortest distance across 2.45 Å (Al–Pt, the film's atom first); contacts within 1.17 times their covalent radii and 0.7 Å of both atoms' shortest: Al–Pt 34.4 per nm² at 2.45–2.65 Å, Cu–Pt 25.8 per nm² at 2.64–3.10 Å", "structure": {"cell_A": [[2.783, 2.783, 0.0], [-5.566, 2.783, 0.0], [0.0, 0.0, 40.32]], "symbols": "Pt Pt Pt Pt Pt Pt Pt Pt Pt Pt Pt Pt Pt Pt Pt Pt Pt Pt Cu Cu Al Al Al Cu Cu Al Cu Al Cu Cu Al Al Al Cu Cu Al Cu Al Cu Cu Al Al Al Cu Cu Al Cu Al", "substrate_atoms": 18, "positions_from_the_learned_potential_A": [[-1.39, 4.18, 6.57], [-2.78, 2.78, 8.48], [-1.39, 4.17, 10.45], [-2.78, 2.78, 12.4], [-1.37, 4.15, 14.37], [-2.77, 2.77, 16.47], [1.39, 1.39, 6.57], [-2.78, 5.57, 8.48], [1.39, 1.39, 10.45], [-5.56, 2.78, 12.42], [-4.17, 4.18, 14.37], [-2.77, 5.56, 16.35], [-1.39, 1.39, 6.57], [-0.0, 2.78, 8.48], [-1.39, 1.39, 10.45], [0.0, 2.78, 12.4], [-1.4, 1.41, 14.38], [0.01, 2.78, 16.5], [-0.3, 3.09, 33.75], [-2.84, 2.85, 33.68], [1.25, 1.53, 32.55], [-1.45, 1.46, 32.42], [-1.57, 4.36, 32.1], [-0.24, 0.25, 30.8], [0.02, 2.78, 30.78], [-3.91, 3.92, 29.52], [-1.51, 4.3, 29.48], [-1.88, 1.9, 29.47], [-0.26, 0.26, 28.21], [-0.01, 2.81, 28.13], [-1.48, 4.26, 26.88], [1.3, 1.49, 26.65], [-1.48, 1.5, 26.42], [-2.95, 2.96, 25.17], [-2.7, 5.5, 25.09], [-1.09, 3.88, 23.82], [-1.45, 1.46, 23.8], [0.96, 1.83, 23.77], [-2.98, 2.99, 22.49], [-2.73, 5.52, 22.45], [-1.4, 1.41, 21.22], [-1.44, 4.23, 20.96], [1.35, 1.44, 20.75], [-0.09, 2.88, 19.54], [-2.66, 2.67, 19.53], [-1.25, 1.25, 18.01], [-4.16, 4.16, 18.24], [-1.51, 4.3, 17.99]], "relaxed_positions_A": [[-1.39, 4.18, 6.57], [-2.78, 2.78, 8.48], [-1.39, 4.17, 10.45], [-2.78, 2.78, 12.38], [-1.38, 4.16, 14.36], [-2.77, 2.77, 16.45], [1.39, 1.39, 6.57], [-2.78, 5.57, 8.48], [1.39, 1.39, 10.45], [-5.57, 2.78, 12.4], [-4.17, 4.17, 14.35], [-2.78, 5.57, 16.34], [-1.39, 1.39, 6.57], [-0.0, 2.78, 8.48], [-1.39, 1.39, 10.45], [0.0, 2.78, 12.38], [-1.4, 1.4, 14.36], [-0.0, 2.79, 16.47], [-0.3, 3.08, 33.82], [-2.84, 2.84, 33.76], [1.26, 1.53, 32.62], [-1.45, 1.45, 32.49], [-1.56, 4.35, 32.17], [-0.23, 0.24, 30.87], [0.02, 2.77, 30.85], [-3.91, 3.91, 29.59], [-1.5, 4.29, 29.55], [-1.88, 1.89, 29.54], [-0.25, 0.26, 28.28], [-0.0, 2.8, 28.2], [-1.48, 4.25, 26.96], [1.31, 1.48, 26.72], [-1.48, 1.5, 26.49], [-2.95, 2.95, 25.24], [-2.7, 5.49, 25.17], [-1.08, 3.87, 23.89], [-1.45, 1.46, 23.87], [0.96, 1.83, 23.85], [-2.97, 2.98, 22.55], [-2.74, 5.52, 22.5], [-1.4, 1.41, 21.23], [-1.44, 4.23, 20.98], [1.35, 1.44, 20.79], [-0.09, 2.89, 19.57], [-2.68, 2.68, 19.54], [-1.27, 1.27, 18.02], [-4.17, 4.17, 18.22], [-1.5, 4.29, 18.0]], "largest_force_eV_per_A": 0.013}, "run_times": ["structure search with the learned potential PET-MAD and D3 (48 atoms): 183 s on 16 vCPUs (AMD EPYC).", "r²SCAN+rVV10 relaxation of a slab in our DFT code, 7 runs (18 to 48 atoms): 39 to 88 s each on 16 vCPUs (AMD EPYC, Intel Xeon).", "r²SCAN+rVV10 single point of a slab in our DFT code, 7 runs (18 to 48 atoms): 29 to 135 s each on 16 vCPUs (AMD EPYC, Intel Xeon)."]}